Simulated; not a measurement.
{"formula": "C20H18I4N4O2", "space_group": "P-1", "property": "electric field gradients and quadrupole couplings", "method": {"name": "r²SCAN+rVV10", "program": "dft", "known_error": "In our tests on 74 crystals, 83 quadrupole couplings of various elements lay typically 10% from the measured ones, and within 25% four times in five, though small ones can be far off."}, "notes": ["The gradients are for atoms at rest. Vzz is the tensor's principal value of largest size. A coupling is the size of eQVzz/h, for the isotope's tabulated quadrupole moment Q (Stone, IAEA, INDC(NDS)-0833, 2021). A site's number counts its element's sites in the structure's order.", "Spin–orbit coupling is left out, which can move the gradients at and beside I. In our tests it moved some heavy elements' by next to nothing, and Bi's in Bi₂Se₃ by over half.", "Our tests had no ²H, and no ¹⁴N in a molecule. Where water or a CH₃, NH₃ or NH₄ group turns, a measured coupling is an average, and can be far smaller."], "caution": "Some of these results are doubtful; see the notes after them.", "values": {"sites": {"C1": {"Vzz_1e21_V_per_m2": 3.19, "asymmetry": 0.25}, "C2": {"Vzz_1e21_V_per_m2": -2.07, "asymmetry": 0.4}, "C3": {"Vzz_1e21_V_per_m2": -0.71, "asymmetry": 0.69}, "C4": {"Vzz_1e21_V_per_m2": 3.12, "asymmetry": 0.37}, "C5": {"Vzz_1e21_V_per_m2": -1.63, "asymmetry": 0.98}, "C6": {"Vzz_1e21_V_per_m2": -2.05, "asymmetry": 0.2}, "C7": {"Vzz_1e21_V_per_m2": 1.99, "asymmetry": 0.31}, "C8": {"Vzz_1e21_V_per_m2": -4.02, "asymmetry": 0.02}, "C9": {"Vzz_1e21_V_per_m2": 1.22, "asymmetry": 0.52}, "C10": {"Vzz_1e21_V_per_m2": -1.59, "asymmetry": 0.35}, "H1": {"Vzz_1e21_V_per_m2": 2.71, "asymmetry": 0.03, "isotope": "2H", "quadrupole_coupling_size_MHz": 0.187, "highest_NQR_line_MHz": 0.142}, "H2": {"Vzz_1e21_V_per_m2": 2.7, "asymmetry": 0.07, "isotope": "2H", "quadrupole_coupling_size_MHz": 0.186, "highest_NQR_line_MHz": 0.143}, "H3": {"Vzz_1e21_V_per_m2": 2.72, "asymmetry": 0.03, "isotope": "2H", "quadrupole_coupling_size_MHz": 0.188, "highest_NQR_line_MHz": 0.143}, "H4": {"Vzz_1e21_V_per_m2": 2.66, "asymmetry": 0.05, "isotope": "2H", "quadrupole_coupling_size_MHz": 0.184, "highest_NQR_line_MHz": 0.14}, "H5": {"Vzz_1e21_V_per_m2": 2.65, "asymmetry": 0.05, "isotope": "2H", "quadrupole_coupling_size_MHz": 0.183, "highest_NQR_line_MHz": 0.14}, "H6": {"Vzz_1e21_V_per_m2": 2.7, "asymmetry": 0.06, "isotope": "2H", "quadrupole_coupling_size_MHz": 0.187, "highest_NQR_line_MHz": 0.143}, "H7": {"Vzz_1e21_V_per_m2": 3.1, "asymmetry": 0.16, "isotope": "2H", "quadrupole_coupling_size_MHz": 0.214, "highest_NQR_line_MHz": 0.169}, "H8": {"Vzz_1e21_V_per_m2": 2.7, "asymmetry": 0.03, "isotope": "2H", "quadrupole_coupling_size_MHz": 0.186, "highest_NQR_line_MHz": 0.141}, "H9": {"Vzz_1e21_V_per_m2": 2.72, "asymmetry": 0.03, "isotope": "2H", "quadrupole_coupling_size_MHz": 0.188, "highest_NQR_line_MHz": 0.143}, "O": {"Vzz_1e21_V_per_m2": -14.2, "asymmetry": 0.42, "isotope": "17O", "quadrupole_coupling_size_MHz": 8.77, "highest_NQR_line_MHz": 2.55}, "N1": {"Vzz_1e21_V_per_m2": -7.48, "asymmetry": 0.06, "isotope": "14N", "quadrupole_coupling_size_MHz": 3.69, "highest_NQR_line_MHz": 2.83}, "N2": {"Vzz_1e21_V_per_m2": -5.64, "asymmetry": 0.51, "isotope": "14N", "quadrupole_coupling_size_MHz": 2.79, "highest_NQR_line_MHz": 2.44}, "I1": {"Vzz_1e21_V_per_m2": 124, "asymmetry": 0.1, "Vzz_axis": "towards a neighbouring C", "isotope": "127I", "quadrupole_coupling_size_MHz": 2062, "highest_NQR_line_MHz": 617}, "I2": {"Vzz_1e21_V_per_m2": 119, "asymmetry": 0.1, "Vzz_axis": "towards a neighbouring C", "isotope": "127I", "quadrupole_coupling_size_MHz": 1975, "highest_NQR_line_MHz": 591}}}, "structure": {"cell": {"a": 4.926, "b": 8.123, "c": 15.869, "alpha": 95.06, "beta": 97.19, "gamma": 98.76}, "sites": [["C", "2i", 0.0396, 0.0618, 0.4682], ["C", "2i", 0.0505, 0.451, 0.7645], ["C", "2i", 0.1329, 0.8638, 0.7257], ["C", "2i", 0.1359, 0.7709, 0.638], ["C", "2i", 0.2329, 0.5659, 0.2556], ["C", "2i", 0.3041, 0.4651, 0.7773], ["C", "2i", 0.4083, 0.0342, 0.857], ["C", "2i", 0.3202, 0.8891, 0.0993], ["C", "2i", 0.4215, 0.9438, 0.769], ["C", "2i", 0.4116, 0.5124, 0.203], ["H", "2i", 0.0008, 0.0408, 0.2817], ["H", "2i", 0.0604, 0.3133, 0.3828], ["H", "2i", 0.0395, 0.776, 0.7665], ["H", "2i", 0.2797, 0.1324, 0.8515], ["H", "2i", 0.3117, 0.9469, 0.8977], ["H", "2i", 0.3034, 0.6967, 0.6396], ["H", "2i", 0.3682, 0.9247, 0.5594], ["H", "2i", 0.519, 0.0327, 0.7294], ["H", "2i", 0.4479, 0.1528, 0.2235], ["O", "2i", 0.2847, 0.108, 0.4591], ["N", "2i", 0.1014, 0.8279, 0.0664], ["N", "2i", 0.1746, 0.8859, 0.5739], ["I", "2i", 0.2369, 0.3776, 0.0834], ["I", "2i", 0.4028, 0.682, 0.38]], "relaxed_in": "r²SCAN+rVV10", "starting_structure": "a measured one from the Crystallography Open Database"}, "ground_state": {"method": "r²SCAN+rVV10", "program": "dft", "energy_above_hull_meV_per_atom": 386, "magnetic_order": "none"}, "notes_on_the_results": {"notes": ["By Löwdin's projections, I1's p orbital along the axis of Vzz holds 1.00 electrons, and the two across it 1.92 each on average; I2's p orbital along the axis of Vzz holds 1.04 electrons, and the two across it 1.93 each on average. These counts move charge from anions to cations, so they compare only between sites with like neighbours, and to about 0.03 electron. In our tests such counts followed large changes of a gradient, but not always those of about 10%.", "Where the asymmetry is near 1, Vzz's sign and axis say little.", "The remaining notes are on the crystal's structure and ground state.", "Its volume ends 7% smaller and its cell's b ends 7% shorter than in the measured structure from which it began. The calculation leaves out thermal and zero-point expansion.", "In r²SCAN+rVV10, a gap as narrow as this crystal's is often half the real one, or less."]}, "run_times": {"this_property": ["r²SCAN+rVV10 single point with electric field gradients (48 atoms, 80 k-points): 29 s on 16 vCPUs (AMD EPYC).", "r²SCAN+rVV10 single point (48 atoms, 80 k-points): 53 s on 16 vCPUs (AMD EPYC).", "Together these used 22 vCPU-minutes."]}}